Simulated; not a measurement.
{"formula": "Ca2CoTiO6", "space_group": "P2_1/c", "property": "orbital make-up of the electronic states", "method": {"name": "r²SCAN+U (U = 2.3 eV on Co and 1.4 eV on Ti), with Löwdin's projections of the states", "program": "our DFT code", "known_error": "In our tests on eleven compounds of Cr to Ni, VASP's U, which acts on other orbitals than our DFT code's, gave the d states 1 to 9 points more of the valence edge, in one made the lowest empty state another band's, and moved the d states' centre up by up to 0.4 eV and the anion's p down by up to 0.6 in the five where those were compared, while another choice of orbitals often changes a share by 10 to 60% of itself."}, "notes": ["Our DFT code projects the states on free atoms' orbitals, made orthogonal by Löwdin's method, and our own script averages over energy, so counts and shares are approximate.", "A shell's centre is the mean energy of the middle 80% of its filled states, over all its element's atoms, and its marks are the means around their 10% and 90% points. Its count includes its share of the bonds, so a formally empty shell has one too.", "What a shell has below the lowest energy that is counted, as in the 2s bands of N, O and F, is left out, so its count can be short.", "Energies are from the valence-band top, and states are counted down to −12 eV. A shell may have gaps between its marks, so its centre is a mean and needn't be a level. Weight in a distant band can pull a mark far out, and the centre too.", "The U lowers the filled states of the shell that it acts on and raises the empty ones, so these figures depend on its size.", "The shares of the highest filled and the lowest empty state are means over any states that are degenerate with them. Those within 0.3 eV can differ, since a flatter band nearby can outweigh that state.", "The rest of the states lies in shells that aren't named, such as most elements' outer s, or in no orbital, as between the atoms. Most metals' empty p shells aren't projected on, so their neighbours' counts and shares take in part of that weight.", "The empty d shell of Ca is projected on for the shares, and not for the counts.", "The d shell of Ca is wide enough to take in part of the neighbours' states, so its weight in the filled states can be too high.", "The remaining notes are on the crystal's structure and ground state.", "In our tests on oxides, the gap in r²SCAN with a U missed measured ones by 0.5 eV on average, and was about as often too wide as too narrow.", "r²SCAN+U can choose the wrong magnetic order, or give one to a crystal that really has none."], "caution": "The crystal's structure or ground state is in some doubt; see the notes after the results.", "values": {"filled_shells": {"Co 3d": {"electrons_per_atom": 6.9, "centre_eV": -3.51, "lower_mark_eV": -5.3, "upper_mark_eV": -0.5}, "Ti 3d": {"electrons_per_atom": 2.0, "centre_eV": -3.09, "lower_mark_eV": -4.9, "upper_mark_eV": -1.3}, "O 2p": {"electrons_per_atom": 5.1, "centre_eV": -2.12, "lower_mark_eV": -4.6, "upper_mark_eV": -0.3}}, "shares_within_0.3_eV_of_the_valence_band_top_percent": {"O 2p": 83, "Co 3d": 12, "Ca 3d": 2, "Ti 3d": 1, "the rest": 2}, "shares_within_0.3_eV_of_the_conduction_band_bottom_percent": {"Co 3d": 69, "O 2p": 20, "Ti 3d": 7, "Ca 3d": 1, "the rest": 2}, "shares_of_the_highest_filled_state_percent": {"O 2p": 87, "Co 3d": 8, "Ca 3d": 2, "Ti 3d": 1, "the rest": 1}, "shares_of_the_lowest_empty_state_percent": {"Co 3d": 77, "O 2p": 14, "Ti 3d": 7, "Ca 3d": 1, "the rest": 1}}, "structure": {"cell": {"a": 5.293, "b": 5.324, "c": 9.16, "beta": 125.18}, "sites": [["Ca", "4e", 0.2424, 0.036, 0.7494], ["Co", "2a", 0, 0, 0], ["Ti", "2d", 0.5, 0, 0.5], ["O", "4e", 0.1721, 0.2181, 0.4645], ["O", "4e", 0.2468, 0.7096, 0.4644], ["O", "4e", 0.3132, 0.0124, 0.2449]], "relaxed_in": "r²SCAN+U (U = 2.3 eV on Co and 1.4 eV on Ti)", "starting_structure": "a calculated one from the Alexandria database"}, "ground_state": {"method": "r²SCAN+U", "program": "our DFT code", "energy_above_hull_meV_per_atom": 53, "magnetic_order": "antiferromagnetic"}, "notes_on_the_results": {"notes": ["The remaining notes are on the crystal's structure and ground state.", "The electrons with a U may settle in several states, and this is the lowest that a search found in this cell."]}, "run_times": {"this_property": ["Our DFT code, r²SCAN+U single point with density of states, 2 runs (40 atoms, 45 k-points, 539-point k-mesh for the density of states, spin-polarised): 2.5 to 3.1 min each on 16 vCPUs (AMD EPYC).", "Of these, the runs added for the analysis of the shells (methods run: r²SCAN+U) used 41 vCPU-minutes.", "Of these, the runs added for the analysis of the band edges (methods run: r²SCAN+U) used 49 vCPU-minutes.", "A calculation may also rest on runs that weren't added for it."]}}